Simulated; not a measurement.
{"formula": "Sr3Pd2Ga9", "space_group": "Immm", "property": "plasma frequency and Fermi velocity", "method": {"name": "r²SCAN", "program": "The DFT code and BoltzTraP2 26.3.1", "known_error": "In our tests on 28 metals, its plasma frequencies missed the measured ones by 13% in the median and were mostly too high, most of all in the magnets Fe and FeSn, at 1.7 and 2.6 times the measured."}, "notes": ["BoltzTraP2 interpolated the bands from 2392 irreducible k-points. The sums over the Fermi surface are at 300 K, without spin–orbit coupling. The plasma frequency is Drude's, unscreened. All electrons are taken to have one mean free path λ, which isn't calculated. Correlations that make electrons heavier are left out."], "values": {"plasma_frequency_eV": 3.34, "rms_fermi_velocity_1e5_m_per_s": 4.84, "resistivity_times_mean_free_path_1e-16_ohm_m2": 23.2, "lowest_plasma_frequency_eV": 2.83, "highest_plasma_frequency_eV": 3.85, "resistivity_times_mean_free_path_along_best_axis_1e-16_ohm_m2": 19.5, "resistivity_times_mean_free_path_along_worst_axis_1e-16_ohm_m2": 26.9}, "structure": {"cell": {"a": 4.391, "b": 9.994, "c": 12.828}, "sites": [["Sr", "2a", 0, 0, 0], ["Sr", "4i", 0, 0, 0.3099], ["Pd", "4h", 0, 0.2166, 0.5], ["Ga", "2d", 0.5, 0, 0.5], ["Ga", "8l", 0, 0.2799, 0.1284], ["Ga", "8l", 0, 0.3605, 0.3332]], "relaxed_in": "r²SCAN", "starting_structure": "a calculated one from the Alexandria database"}, "ground_state": {"method": "r²SCAN", "program": "dft", "energy_above_hull_meV_per_atom": 64, "magnetic_order": "none"}, "notes_on_the_results": {"notes": ["The plasma frequency is 3.85 eV along a, 3.26 along b and 2.83 along c, with a root mean square of 3.34. On their own k-mesh, these sums have 0.37 states per eV and atom at the Fermi level.", "The resistivity times λ is 19.5 × 10⁻¹⁶ Ω m² along a, 24.6 along b and 26.9 along c, with a harmonic mean of 23.2."]}, "run_times": {"this_property": ["r²SCAN single point with band energies, 10 runs (14 atoms, 160 k-points): from 12 s (bands at 54 k-points) to 93 s (bands at 1,196 k-points) on 16 vCPUs, summing to 6.3 min.", "BoltzTraP2, band interpolation and Boltzmann transport, 5 runs (14 atoms): from 3 s (7 bands, 54 irreducible k-points) to 29 s (8 bands, 2,392 irreducible k-points) on 4 vCPUs (Intel Xeon), summing to 46 s.", "Together these used 1.7 vCPU-hours."]}}